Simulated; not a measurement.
{"formula": "CdZnSe2", "space_group": "R3m", "property": "doping limits", "method": {"name": "r²SCAN+rVV10 supercells of the charged native defects, at one k-point, corrected for their size, and set against HSE06's band edges", "program": "VASP 6.6.1, with our DFT code for the band edges and the permittivity, and pydefect 0.10.1 for the correction", "known_error": "Where two crystals' limits differed by 0.75 eV or more, the one with the lower value had reached the higher measured carrier density in 26 of 26 p-type pairs, mostly against three oxides, and 36 of 47 n-type ones, and in wide gaps the limits can be too hopeful by 0.7 eV or more."}, "notes": ["The limits are from vacancies of Cd, Zn and Se; interstitial Cd, Zn and Se; the antisites Se on Cd, Se on Zn, Cd on Se and Zn on Se. Net charges are in brackets, with any spin. With its electrons paired, each is taken at its usual charges, or, if it has none, at growing charges of both signs, up to one that is too great for it, and beyond 4 only as far as its ions' full charges lead. Unpaired electrons are tried where one of those states has a level for them. A listed state needn't be the defect's stable one anywhere in the gap, and at a high charge may include carriers that the host traps beside it. The supercell has 48 atoms, and its images lie 11.0 Å apart. There, at one mean-value k-point, away from Γ, VASP relaxed 62 defect structures with PBEsol, and then, with r²SCAN+rVV10, each defect's best at each charge that it held. A relaxation stops, often at its first step in the second functional, once it is predicted to gain under 4 meV more in the first or 8 meV in the second, and that gain is counted. One that runs out of steps may have up to 50 meV left. The size correction (after Kumagai and Oba) uses a static permittivity of 9.6 to 10.0 by axis.", "A limit is the Fermi level at which the first of these native defects costs nothing, and says nothing of whether a dopant dissolves or is shallow.", "The remaining notes are on the crystal's structure and ground state.", "The gap in r²SCAN+rVV10 is typically 20 to 30% too narrow, by our tests."], "caution": "Some of these results are doubtful; see the notes after them.", "values": {"host_band_gap_eV": 1.73, "p_type_limit_above_valence_band_eV": -0.3, "n_type_limit_below_conduction_band_eV": -0.5, "growth_for_these_limits": "the best for each doping"}, "structure": {"cell": {"a": 4.135, "c": 20.51}, "sites": [["Cd", "3a", 0, 0, 0], ["Zn", "3a", 0, 0, 0.4974], ["Se", "3a", 0, 0, 0.1282], ["Se", "3a", 0, 0, 0.6161]], "relaxed_in": "r²SCAN+rVV10", "starting_structure": "a calculated one from the Materials Project"}, "ground_state": {"method": "r²SCAN+rVV10", "program": "our DFT code", "energy_above_hull_meV_per_atom": 27, "magnetic_order": "none"}, "notes_on_the_results": {"notes": ["Aligned by the mean electrostatic potential, HSE06's valence-band top lies 0.29 eV below r²SCAN+rVV10's, and its conduction-band bottom 0.27 eV above r²SCAN+rVV10's, whose gap is 1.17 eV with the supercell's settings. The chemical potentials are bounded by the crystal's competing phases, calculated in our DFT code with r²SCAN+rVV10 at 0 K. Any lower form of its own formula is ignored. These energies put the crystal 27 meV per atom above its competing phases of other formulas, which is within the functional's error, so it is taken as level with them, which narrows the chemical potentials' range or fixes them.", "p-type limit: −0.30 eV, counted from the valence-band top into the gap, and so inside the band. Only with the Fermi level there would interstitial Zn (2+) cost nothing. By HSE06's edges that is too near the edge to tell whether p-type doping is hindered. This is with chemical potentials, counted from the elements at 0 K, of −1.45 eV for Cd, −1.66 eV for Zn and 0.00 eV for Se, in equilibrium with elemental Se, solid CdSe from the Materials Project and solid ZnSe from the Materials Project.", "In that growth, with the Fermi level at the valence-band top, the formation energies, in the order in which the donors would pin it, are 0.60 eV for interstitial Zn (2+), 0.82 eV for Se on Cd (2+), 0.95 eV for interstitial Cd (2+), 1.22 eV for Se on Zn (2+), 1.33 eV for the Se vacancy (2+), 3.58 eV for Zn on Se (4+), 3.70 eV for Cd on Se (4+), 1.05 eV for Se on Cd (+, spin 1/2), 3.38 eV for Cd on Se (3+, spin 1/2), 1.14 eV for Se on Zn (+, spin 1/2), 2.81 eV for Cd on Se (2+), 3.03 eV for Zn on Se (2+), 3.81 eV for Cd on Se (+, spin 1/2) and 4.01 eV for Zn on Se (+, spin 1/2). Where a defect costs more at a greater charge, by these energies it never takes that charge with the Fermi level in the gap. Interstitial Zn (2+) has 4 Se at 2.46 to 2.51 Å.", "n-type limit: −0.50 eV, counted from the conduction-band bottom into the gap, and so inside the band. Only with the Fermi level there would the Zn vacancy (2−) cost nothing. This is with chemical potentials, counted from the elements at 0 K, of 0.00 eV for Cd, −0.20 eV for Zn and −1.45 eV for Se, in equilibrium with elemental Cd, solid CdSe from the Materials Project and solid ZnSe from the Materials Project.", "In that growth, with the Fermi level at the conduction-band bottom, the formation energies, in the order in which the acceptors would pin it, are 0.99 eV for the Zn vacancy (2−), 1.01 eV for the Cd vacancy (2−), 2.78 eV for the Se vacancy (2−), 6.10 eV for Zn on Se (4−), 4.59 eV for Zn on Se (3−, spin 1/2), 3.08 eV for Zn on Se (2−), 6.17 eV for Cd on Se (4−), 3.16 eV for Cd on Se (2−), 1.60 eV for the Se vacancy (−, spin 1/2), 5.06 eV for Cd on Se (3−, spin 1/2), 3.97 eV for interstitial Se (2−), 2.22 eV for the Cd vacancy (−, spin 1/2), 2.60 eV for Cd on Se (−, spin 1/2), 2.61 eV for Zn on Se (−, spin 1/2) and 3.69 eV for interstitial Se (−, spin 1/2). Where a defect costs more at a greater charge, by these energies it never takes that charge with the Fermi level in the gap. Around the Zn vacancy (2−), its 4 nearest Se (at first 2.43 to 2.50 Å away) move by up to 0.2 Å inwards.", "Se on Cd (4+), Se on Cd (3+), Se on Zn (4+) and Se on Zn (3+) are left out, since each doesn't hold that charge here, and takes electrons from the valence band or from distant atoms. Whether a defect holds a charge was tested only in PBEsol or r²SCAN, so a state that is left out might be held with the Fermi level between r²SCAN's band edge and HSE06's. The p-type limit lies beyond r²SCAN's own band edge, so such a state could pin the Fermi level sooner. A hole or an electron in a wide orbital that is made of a band's own states is taken to move with that band's edge from r²SCAN to HSE06. The formation energies above include that change, which is 0.53 eV for the Se vacancy (2−), 0.27 eV for the Se vacancy (−, spin 1/2), 0.29 eV for the Cd vacancy (−, spin 1/2) and 0.27 eV for Cd on Se (3−, spin 1/2).", "The remaining notes are on the crystal's structure and ground state.", "Another structure of this formula, one built by analogy in space group I-42d, lies 23 meV per atom below the crystal."]}, "run_times": {"this_property": ["Our DFT code, r²SCAN single point, 2 runs (4 atoms): 5 s (108 k-points) and 7 s (392 k-points) on 4 vCPUs (AMD EPYC).", "Our DFT code, r²SCAN single point with band energies, 2 runs (4 atoms, 108 k-points): 4 s (bands at 3 k-points) and 7 s (bands at 68 k-points) on 4 vCPUs (AMD EPYC).", "Our DFT code, HSE06 single point (4 atoms, 196 k-points): 29 s on 16 vCPUs (Intel Xeon).", "Our DFT code, r²SCAN single point with band energies (4 atoms, 196 k-points, bands at 4 k-points): 8 s on 4 vCPUs (Intel Xeon).", "Our DFT code, r²SCAN DFPT Γ-point phonons, permittivity and Born charges with their ground state (4 atoms, 256 k-points, 864-point k-mesh for the density and further k-points of its own for the field's response): 17 s on 16 vCPUs (AMD EPYC).", "pydefect, finite-size charge corrections, 91 runs: 2 to 4 s each on 4 vCPUs, summing to 3.5 min.", "Its runs, timed or not, include those on the perfect crystal, and any on an element, but not those behind its hull of competing phases."]}}